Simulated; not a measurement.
{"formula": "CaCoFeF6", "space_group": "P4_2nm", "property": "electric field gradients and quadrupole couplings", "method": {"name": "r²SCAN+U (U = 2.3 eV on Co and 2.5 eV on Fe)", "program": "dft", "known_error": "In our tests on 74 crystals, none a known magnet or with a U, 83 quadrupole couplings lay typically 10% from the measured ones, but small ones can be far off, and in four salts with nearly degenerate d orbitals Fe's Mössbauer splittings were mostly 1.6 to 3 times too large."}, "notes": ["The gradients are for atoms at rest. Vzz is the tensor's principal value of largest size. A coupling is the size of eQVzz/h, for the isotope's tabulated quadrupole moment Q (Stone, IAEA, INDC(NDS)-0833, 2021). A site's number counts its element's sites in the structure's order.", "The gradients are those of the magnetic state, whose order, uneven filling of the orbitals or slight distortion can give a site a gradient or an asymmetry that the structure's symmetry forbids. Where it makes a site's atoms differ, the largest is given. An NQR line leaves out the hyperfine field of that order, which would split it.", "The remaining notes are on the crystal's structure and ground state.", "In our tests on five chlorides and bromides, the gap in r²SCAN with a U was up to 1.5 eV too narrow. We have tested no fluoride, whose gap may be several eV too narrow.", "r²SCAN+U can choose the wrong magnetic order, or give one to a crystal that really has none."], "caution": "The crystal's structure or ground state is in some doubt; see the notes after the results.", "values": {"sites": {"Ca": {"Vzz_1e21_V_per_m2": 2.64, "asymmetry": 0.32, "isotope": "43Ca", "quadrupole_coupling_size_MHz": 2.6, "highest_NQR_line_MHz": 0.552}, "Co": {"Vzz_1e21_V_per_m2": -9.49, "asymmetry": 0.06, "Vzz_axis": "along c", "isotope": "59Co", "quadrupole_coupling_size_MHz": 96.3, "highest_NQR_line_MHz": 20.6}, "Fe": {"Vzz_1e21_V_per_m2": 18.2, "asymmetry": 0.22}, "F1": {"Vzz_1e21_V_per_m2": 4.78, "asymmetry": 0.73}, "F2": {"Vzz_1e21_V_per_m2": 7.01, "asymmetry": 0.61}, "F3": {"Vzz_1e21_V_per_m2": 6.7, "asymmetry": 0.43}}}, "structure": {"cell": {"a": 4.874, "c": 9.98}, "sites": [["Ca", "2a", 0, 0, 0], ["Co", "2a", 0, 0, 0.3327], ["Fe", "2a", 0, 0, 0.6671], ["F", "4c", 0.1811, 0.1811, 0.4968], ["F", "4c", 0.2054, 0.2054, 0.1775], ["F", "4c", 0.2071, 0.2071, 0.8261]], "relaxed_in": "r²SCAN+U (U = 2.3 eV on Co and 2.5 eV on Fe)", "starting_structure": "a calculated one from the Alexandria database"}, "ground_state": {"method": "r²SCAN+U", "program": "dft", "energy_above_hull_meV_per_atom": 41, "magnetic_order": "ferrimagnetic"}, "notes_on_the_results": {"notes": ["By Löwdin's projections, Co's d orbitals hold 7.18 electrons, and dxy + dx²−y² − (dxz + dyz)/2 − dz² is −0.34, with z along the axis of Vzz. These counts move charge from anions to cations, so they compare only between sites with like neighbours, and to about 0.03 electron. A positive imbalance makes Vzz more positive, but uneven p orbitals, which aren't counted, often outweigh it.", "The remaining notes are on the crystal's structure and ground state.", "The electrons with a U may settle in several states, and this is the lowest that a search found in this cell."]}, "run_times": {"this_property": ["r²SCAN+U single point with electric field gradients (18 atoms, 192 k-points, spin-polarised): 34 s on 16 vCPUs (AMD EPYC).", "r²SCAN+U single point (18 atoms, 192 k-points, spin-polarised): 36 s on 16 vCPUs (AMD EPYC).", "Together these used 19 vCPU-minutes."]}}